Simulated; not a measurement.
{"formula": "Fr5CuO2Se", "space_group": "P4/mmm", "property": "relaxed structure and formation energy", "method": {"name": "r²SCAN+rVV10", "program": "dft", "known_error": "On compounds with a large volume per atom in our tests, it missed measured formation enthalpies by 0.06 eV per atom and volumes by 1.7% on average."}, "notes": ["A learned potential took the relaxation's first steps, and DFT finished it. No distortion of lower symmetry was looked for, except any that an order of spins or orbitals brings, so the crystal may be unstable against one.", "The values with spin–orbit coupling rest on a further run, with no atom moved. All the others leave it out.", "The hull is built from a list of measured and predicted phases of these elements, in the same method. Most of those were relaxed by a learned potential and then loosely by DFT, which in a few left the potential's cell as it was.", "A label such as Fr1 counts that element's sites, in the structure's order.", "Our list of phases has no other structure of this formula, so none was compared.", "Nearly all the compounds of Fr from which the hull is built are copies of like elements' compounds, so a missing competing phase is likelier than usual.", "r²SCAN binds monovalent Cu in oxides too weakly against divalent Cu and the metal, by about 0.1 eV for each Cu atom in our test against measurement. So it makes Cu₂O unstable against CuO and Cu, though the real one is stable.", "Francium has no stable isotope, so this crystal is radioactive.", "r²SCAN+rVV10 puts Cu's and Ag's filled d levels too high, so such a compound's gap is typically 0.6 to 1.1 eV too narrow, and can close."], "caution": "Some of these results are doubtful; see the notes after them.", "values": {"formation_energy_eV_per_atom": -1.142, "energy_above_hull_meV_per_atom": 12, "band_gap_eV": 0.46, "gap_is_direct": true, "least_direct_gap_eV": 0.46, "density_g_per_cm3": 6.34, "volume_Å3_per_atom": 37.51, "magnetic_order": "none", "formation_energy_with_spin_orbit_eV_per_atom": -1.152, "band_gap_with_spin_orbit_eV": 0.47, "least_direct_gap_with_spin_orbit_eV": 0.47, "dimensions_of_bonding": 3, "is_polar": false, "nearest_neighbours_Å": {"Cu–O": 1.78, "Fr–O": 2.97, "Fr–Se": 3.91}, "neighbours": {"Fr1": "2 O at 2.97 Å (180° apart), 8 Fr at 3.91 Å and 4 Se at 4.21 Å [FrO₂Se₄ octahedron, uneven bonds]", "Fr2": "2 O at 3.01 Å (163° apart), 2 Cu at 3.71 Å, 2 Fr at 3.91 Å and 2 Se at 3.91 Å", "Cu": "2 O at 1.78 Å (180° apart)", "O": "1 Cu at 1.78 Å and 5 Fr (1 at 2.97 and 4 at 3.01 Å) [OCuFr₅ octahedron, angles 82 to 98°]", "Se": "12 Fr (8 at 3.91 and 4 at 4.21 Å) [SeFr₁₂ cuboctahedron]"}, "lowest_mixture_of_other_formulas": [{"formula": "Fr3CuO2", "space_group": "P2_1/c", "share_of_atoms": 0.667, "formation_energy_eV_per_atom": -1.114, "structure_is_by_analogy": true}, {"formula": "Fr2Se", "space_group": "Pnma", "share_of_atoms": 0.333, "formation_energy_eV_per_atom": -1.234, "structure_is_by_analogy": true}], "energy_above_that_mixture_meV_per_atom": 12}, "structure": {"cell": {"a": 5.958, "c": 9.51}, "sites": [["Fr", "1a", 0, 0, 0], ["Fr", "4i", 0, 0.5, 0.2668], ["Cu", "1b", 0, 0, 0.5], ["O", "2g", 0, 0, 0.3127], ["Se", "1c", 0.5, 0.5, 0]], "relaxed_in": "r²SCAN+rVV10", "before_relaxation": {"source": "a guess, made by putting other elements into another crystal's structure, with its cell estimated from like compounds, by learned potentials and a fit to DFT's volumes", "space_group": "P4/mmm", "cell": {"a": 6.024, "c": 9.618}, "sites": [["Fr", "1a", 0, 0, 0], ["Fr", "4i", 0, 0.5, 0.2627], ["Cu", "1b", 0, 0, 0.5], ["O", "2g", 0, 0, 0.3114], ["Se", "1c", 0.5, 0.5, 0]]}}, "notes_on_the_results": {"notes": ["With a gap as narrow as this crystal's, r²SCAN+rVV10 can put the wrong valley lowest, as it does in Ge.", "The formation energy is relative to bcc Fr (a calculated form, as the solid has never been made), fcc Cu, O₂ molecules and trigonal Se.", "The relaxed crystal is itself among the listed phases, one built by analogy with a form of Cs₅CuO₂Se.", "No moments survive from a start with parallel spins.", "The band gap is direct, at Γ. The valence bands are as high at Z, to within 0.01 eV."]}, "run_times": {"relaxation_and_ground_state": ["The learned potential PET-MAD, first guess at the structure, which DFT may not use (9 atoms): 12 s on 4 vCPUs (Intel Xeon).", "r²SCAN+rVV10 single point, 3 runs (9 atoms): from 52 s (36 k-points) to 73 s (128 k-points) on 4 vCPUs (Intel Xeon), summing to 3.1 min.", "r²SCAN+rVV10 relaxation, 2 runs (9 atoms): 33 s (75 k-points, 8 steps) and 39 s (128 k-points, 2 steps) on 16 vCPUs.", "r²SCAN+rVV10 single point with band energies (9 atoms, 64 k-points, bands at 63 k-points): 14 s on 16 vCPUs (AMD EPYC).", "r²SCAN+rVV10 single point with band energies (9 atoms, 64 k-points, bands at 11 k-points): 58 s on 4 vCPUs (Intel Xeon).", "r²SCAN+rVV10+SOC single point with band energies (9 atoms, 36 k-points, bands at 9 k-points): 46 s on 16 vCPUs (AMD EPYC).", "Together these used 52 vCPU-minutes."]}}